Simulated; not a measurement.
{"formula": "Y2RhAgAl4", "space_group": "Amm2", "property": "orbital make-up of the electronic states", "method": {"name": "r²SCAN, with Löwdin's projections of the states", "program": "our DFT code", "known_error": "In our tests on 61 crystals, our DFT code and VASP agreed within 0.05 eV on a centre and 1 point on a share nine times in ten, but another choice of orbitals often changes a share by 10 to 60% of itself, and typically moves a centre by 0.1 eV, or by 0.3 for an early metal's d and 0.7 for a metal's p."}, "notes": ["Our DFT code projects the states on free atoms' orbitals, made orthogonal by Löwdin's method, and our own script averages over energy, so counts and shares are approximate.", "A shell's centre is the mean energy of the middle 80% of its filled states, over all its element's atoms, and its marks are the means around their 10% and 90% points. Its count includes its share of the bonds, so a formally empty shell has one too.", "Energies are from the Fermi level, and states are counted down to −12 eV, or −17 for Y 4d and Al 3p. A shell may have gaps between its marks, so its centre is a mean and needn't be a level. Weight in a distant band can pull a mark far out, and the centre too.", "Densities of states are of both spins, and are converged to about 5%, except beside narrow peaks and in dips. Those at the Fermi level are averaged over about 0.1 eV, so beside a steep edge they take in its tail.", "The rest of the states lies in shells that aren't named, such as most elements' outer s, or in no orbital, as between the atoms. Most metals' empty p shells aren't projected on, so their neighbours' counts and shares take in part of that weight.", "The d shell of Y is wide enough to take in part of the neighbours' states, so its weight in the filled states and at the Fermi level can be too high."], "structure": {"cell": {"a": 6.944, "b": 4.288, "c": 10.334}, "sites": [["Y", "2a", 0, 0, 0], ["Y", "2b", 0.5, 0, 0.1416], ["Rh", "2a", 0, 0, 0.2779], ["Ag", "2b", 0.5, 0, 0.8581], ["Al", "4c", 0.189, 0, 0.713], ["Al", "4c", 0.2975, 0, 0.4244]], "relaxed_in": "r²SCAN", "starting_structure": "a calculated one from the Open Quantum Materials Database"}, "values": {"filled_shells": {"Y 4d": {"electrons_per_atom": 2.1, "centre_eV": -2.18, "lower_mark_eV": -5.9, "upper_mark_eV": -0.2}, "Rh 4d": {"electrons_per_atom": 8.5, "centre_eV": -2.68, "lower_mark_eV": -4.1, "upper_mark_eV": -1.2}, "Ag 4d": {"electrons_per_atom": 9.6, "centre_eV": -6.04, "lower_mark_eV": -6.7, "upper_mark_eV": -4.9}, "Al 3p": {"electrons_per_atom": 2.3, "centre_eV": -2.75, "lower_mark_eV": -6.4, "upper_mark_eV": -0.5}}, "states_at_the_fermi_level_per_eV_per_atom": 0.41, "mean_states_per_eV_per_atom_in_ranges_from_the_fermi_level": {"−1.5 to 0 eV": 0.57, "−0.3 to 0 eV": 0.56, "0 to 0.3 eV": 0.33, "0 to 1.5 eV": 0.41}, "shares_at_the_fermi_level_percent": {"Y 4d": 42, "Al 3p": 36, "Rh 4d": 9, "Ag 4d": 1, "the rest": 11}, "states_at_the_fermi_level_per_eV_per_atom_of_its_element": {"Y 4d": 0.69, "Rh 4d": 0.31, "Ag 4d": 0.045, "Al 3p": 0.3}}, "ground_state": {"method": "r²SCAN", "program": "our DFT code", "energy_above_hull_meV_per_atom": 56, "magnetic_order": "none"}, "notes_on_the_results": {"notes": ["Within 1.5 eV of the Fermi level the density of states, per eV and atom and averaged over about 0.1 eV, is highest (0.85) at +1.40 eV. Within 1.5 eV of the Fermi level it is lowest (0.25) at +0.55 eV."]}, "run_times": {"this_property": ["Our DFT code, r²SCAN single point with density of states (8 atoms, 405 k-points, 2,890-point k-mesh for the density of states): 36 s on 16 vCPUs (AMD EPYC)."]}}